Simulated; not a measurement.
{"material": "amorphous SiO₂/largely crystalline HfO₂ with an oxide layer of 50% Nd and 50% W", "family": "dipole layers between amorphous silica and largely crystalline hafnia", "design": {"dopant": "W", "codopant": "Nd", "share": 50}, "added_cations_1e14_per_cm2": {"Nd": 3.63, "W": 3.63}, "method": "Learned potentials made this structure. NEP89 quenched the two films, and PET-MAD relaxed them, and then, with every mass set to 25 u, melted the middle of the stack at 5000 K, held it at 3200 K for 4.5 ps, cooled it to 1400 K in 9 ps and then to 100 K, and relaxed it. r²SCAN in our DFT code at 500 eV (PAW, Γ point, dipole correction) then relaxed it for up to 12 steps, towards 0.12 eV/Å. Atoms tagged 0 stayed where the potentials put them, and those tagged 2 moved as one body. The undoped stacks' and crystalline oxides' values were calculated beforehand in our DFT code, with the same PAW files. A threshold shift is the vacuum step of a blank, which is the same stack with a layer of HfO₂, less this stack's. The learned potential is poor for open 4f shells, so it melted La in place of Nd, and only the DFT relaxation tells the two apart. There Nd is trivalent, with its 4f electrons held in the core, so their levels are left out of the gap.", "check_against_measurements": "This method missed its check: for six elements, differences between mean shifts were 0.32 V off, where 0.25 was allowed and predicting no change gives 0.44. That supports a large change's direction, and not its size. The other quantities are unchecked. No measured shift was compared for Nd. No measured shift was compared for W.", "limits": "There is no silicon channel, gate metal or fixed charge, and the layer was put at the interface by hand. The potentials have no explicit long-range electrostatics. PET-MAD's energies favour large dipoles more than r²SCAN's do, so it probably exaggerates differences between layers. The slab's free faces can set its gap. The melt's height is fixed by an assumed volume for each oxide, which the added thickness mostly repeats.", "note": "This is one small glass. Its step scatters from glass to glass by 0.6 to 1.2 V, depending on the layer, so only the mean of many is a prediction. A state's shares are as our DFT code divides it among the atoms, and another division would give other shares.", "caution": "Some of these results are doubtful; see the notes after them.", "zero_of_the_shifts": "The blank only adds HfO₂ to HfO₂, which should shift nothing, yet its vacuum step lies 0.26 ± 0.05 V from that of the stack with no layer, for an unknown cause. So the zero of these shifts is unsure by about that much, and those from the blank were mostly more negative than the measured ones.", "threshold_shift_of_all_cells_V": {"mean": -0.322, "standard_error": 0.081, "cells": 128, "mean_from_the_stack_with_no_layer": -0.058}, "r2SCAN": {"vacuum_step_hafnia_less_silica_eV": -0.59, "slab_gap_eV": 3.232, "highest_filled_state_shares": {"O": 0.95, "Si": 0.0, "Hf": 0.05, "W": 0.0, "Nd": 0.0}, "lowest_empty_state_shares": {"O": 0.39, "Si": 0.01, "Hf": 0.05, "W": 0.51, "Nd": 0.05}, "threshold_shift_V": -1.054, "largest_force_left_eV_per_angstrom": 0.613, "dopants": {"Nd": {"effective_coordination_number": 5.38, "oxygen_bond_angstrom": 2.358, "share_of_its_oxygens_on_Si": 0.27, "share_of_its_oxygens_on_Hf": 0.41}, "W": {"effective_coordination_number": 4.35, "oxygen_bond_angstrom": 1.823, "share_of_its_oxygens_on_Si": 0.11, "share_of_its_oxygens_on_Hf": 0.47}}, "Si_O_Si_bridges": 45, "oxygens_on_one_Si": 6, "O_O_bonds": 0}, "structure_from_the_learned_potentials": {"cell_angstrom": [10.5, 10.5, 30.0], "elements": "O Si Si O O Si Si O O Si O O Si O O O O O Si O O O O O O O O O Si O O Si O O O Si Si O O O Si O O O Si O O Si O O Si Si Si O Si O O O O Si O O Si Si Si O Si Si O O O O O O Hf O Hf Hf O O O O Hf Hf O Hf O O O O O O Hf Hf O O Hf Hf O O Hf O O Hf Hf O O O O Hf Hf O O Hf O O Hf O O O O O Hf O O Hf O Hf O Hf O O O O Hf O O O Hf O O O O Hf W O W O Nd O O O Nd W O Nd O O O O Nd W O O O O O O O O", "tags": "01110100000101101000111101010101000000001111011110100011100101011101100111221122212122111222121122112212222111121121112212121211122222121122112111111111111111111111111111", "positions_angstrom": [[0.079, 10.281, 7.661], [6.277, 3.701, 13.213], [8.237, 4.434, 11.118], [0.978, 3.5, 9.793], [1.404, 2.57, 7.457], [6.689, 2.999, 9.111], [5.028, 10.358, 7.025], [2.867, 2.865, 5.347], [10.083, 4.404, 7.68], [9.795, 4.608, 6.069], [2.537, 8.238, 8.429], [7.307, 1.764, 9.977], [1.362, 2.436, 5.835], [8.743, 8.405, 11.553], [4.278, 0.649, 10.896], [9.0, 10.304, 5.502], [6.629, 7.256, 10.15], [5.268, 10.115, 8.604], [1.043, 3.939, 8.257], [8.203, 4.44, 5.718], [8.52, 9.133, 9.096], [9.026, 3.039, 11.407], [1.062, 1.868, 12.039], [0.599, 8.794, 10.258], [4.459, 1.349, 6.721], [0.331, 9.589, 12.883], [0.972, 0.906, 5.445], [4.315, 8.459, 10.424], [0.024, 10.211, 6.023], [1.193, 4.611, 12.056], [4.045, 9.175, 6.492], [4.547, 2.31, 10.924], [6.815, 3.069, 7.501], [0.403, 8.743, 5.502], [2.076, 5.134, 7.862], [9.358, 0.05, 8.713], [3.682, 5.298, 8.084], [0.218, 3.483, 5.308], [10.279, 6.094, 5.619], [7.656, 1.917, 5.382], [5.002, 6.93, 10.537], [0.348, 7.116, 12.377], [9.386, 5.543, 10.948], [3.148, 3.031, 11.196], [0.621, 7.326, 6.242], [4.262, 5.749, 9.6], [3.828, 3.367, 16.974], [5.08, 9.874, 10.184], [6.566, 9.722, 10.807], [2.228, 7.192, 6.031], [10.367, 8.581, 11.732], [4.264, 2.882, 6.193], [7.805, 0.562, 6.247], [8.265, 0.832, 7.792], [8.513, 1.546, 11.052], [5.125, 2.803, 9.512], [7.363, 4.332, 9.75], [6.435, 10.212, 6.243], [4.238, 3.925, 7.45], [0.425, 5.843, 11.351], [4.31, 6.599, 7.33], [1.226, 6.373, 10.036], [3.308, 7.849, 7.04], [1.533, 3.19, 11.295], [1.143, 7.728, 9.119], [9.643, 0.769, 10.136], [7.058, 3.302, 5.93], [7.627, 8.57, 10.35], [7.997, 9.872, 14.719], [5.545, 3.432, 5.313], [0.199, 7.421, 7.827], [5.514, 2.718, 12.138], [8.29, 7.449, 17.073], [2.923, 8.92, 14.829], [4.225, 3.753, 23.166], [0.343, 3.756, 24.64], [5.913, 5.516, 20.527], [5.922, 2.021, 20.581], [5.64, 5.508, 22.683], [3.11, 5.503, 22.878], [2.784, 0.252, 24.688], [7.042, 7.22, 20.736], [6.888, 2.002, 24.266], [3.203, 3.783, 19.375], [8.362, 5.503, 22.878], [6.889, 9.002, 24.266], [4.486, 8.969, 19.148], [1.988, 8.968, 18.86], [7.054, 0.356, 20.847], [8.034, 7.251, 24.69], [5.594, 3.756, 24.638], [5.637, 2.006, 22.681], [0.681, 1.995, 20.571], [1.64, 9.0, 24.268], [8.034, 0.802, 12.41], [9.811, 3.751, 20.945], [1.639, 5.502, 24.269], [4.226, 7.253, 23.167], [4.706, 1.99, 18.915], [7.253, 4.711, 12.374], [1.639, 2.002, 24.266], [0.343, 0.256, 24.639], [6.977, 3.76, 20.414], [9.476, 3.753, 23.166], [9.475, 7.254, 23.166], [0.342, 7.257, 24.642], [0.388, 2.007, 22.683], [4.497, 0.318, 20.974], [2.183, 2.001, 19.102], [8.516, 7.399, 19.288], [0.626, 5.516, 20.544], [3.112, 9.002, 22.878], [2.066, 5.453, 19.005], [5.824, 2.388, 17.203], [8.034, 0.252, 24.689], [9.877, 1.734, 19.03], [3.253, 7.192, 19.322], [1.795, 7.265, 20.76], [2.784, 7.25, 24.691], [3.111, 2.005, 22.877], [4.482, 3.694, 21.003], [8.361, 9.004, 22.878], [5.89, 9.01, 20.559], [2.785, 3.752, 24.692], [7.19, 5.857, 18.598], [9.475, 0.254, 23.165], [1.774, 0.177, 20.777], [8.521, 0.213, 19.435], [4.51, 7.215, 21.014], [4.224, 0.254, 23.165], [5.592, 0.257, 24.639], [0.39, 5.507, 22.684], [8.361, 2.004, 22.876], [5.592, 7.256, 24.642], [0.635, 8.973, 20.55], [0.389, 9.006, 22.682], [4.778, 6.531, 12.073], [9.835, 5.784, 18.999], [6.89, 5.502, 24.268], [5.64, 9.006, 22.683], [9.743, 7.321, 21.027], [5.499, 0.07, 13.435], [8.035, 3.752, 24.691], [3.202, 0.191, 19.321], [6.97, 0.713, 14.055], [3.147, 7.411, 17.109], [2.372, 3.38, 15.83], [7.191, 2.618, 14.036], [9.36, 8.062, 15.07], [8.182, 5.887, 15.156], [5.671, 6.713, 16.073], [9.769, 9.081, 19.048], [4.113, 6.381, 14.19], [2.413, 8.952, 16.56], [4.55, 5.475, 19.074], [8.735, 3.743, 18.788], [9.744, 0.215, 21.074], [0.627, 8.853, 16.314], [1.791, 3.767, 20.83], [6.193, 1.101, 15.804], [2.298, 0.332, 13.047], [7.154, 5.976, 16.623], [2.379, 4.899, 14.901], [3.115, 0.011, 17.139], [5.277, 4.466, 14.179], [7.208, 1.726, 18.548], [0.926, 3.398, 16.772], [7.27, 9.104, 19.05], [6.905, 4.062, 16.867], [2.383, 1.947, 14.75]]}, "structure_after_r2SCAN": {"cell_angstrom": [10.5, 10.5, 30.0], "elements": "O Si Si O O Si Si O O Si O O Si O O O O O Si O O O O O O O O O Si O O Si O O O Si Si O O O Si O O O Si O O Si O O Si Si Si O Si O O O O Si O O Si Si Si O Si Si O O O O O O Hf O Hf Hf O O O O Hf Hf O Hf O O O O O O Hf Hf O O Hf Hf O O Hf O O Hf Hf O O O O Hf Hf O O Hf O O Hf O O O O O Hf O O Hf O Hf O Hf O O O O Hf O O O Hf O O O O Hf W O W O Nd O O O Nd W O Nd O O O O Nd W O O O O O O O O", "tags": "01110100000101101000111101010101000000001111011110100011100101011101100111221122212122111222121122112212222111121121112212121211122222121122112111111111111111111111111111", "positions_angstrom": [[0.079, 10.281, 7.661], [6.193, 3.517, 13.248], [8.229, 4.427, 11.178], [0.96, 3.515, 9.782], [1.404, 2.57, 7.457], [6.724, 3.012, 9.119], [5.028, 10.358, 7.025], [2.867, 2.865, 5.347], [10.083, 4.404, 7.68], [9.795, 4.608, 6.069], [2.537, 8.238, 8.429], [7.396, 1.797, 9.961], [1.362, 2.436, 5.835], [8.814, 8.474, 11.471], [4.254, 0.595, 10.89], [9.0, 10.304, 5.502], [6.69, 7.279, 10.043], [5.268, 10.115, 8.604], [1.043, 3.939, 8.257], [8.203, 4.44, 5.718], [8.54, 9.136, 9.035], [9.152, 3.094, 11.304], [1.074, 1.876, 11.996], [0.651, 8.845, 10.166], [4.459, 1.349, 6.721], [0.474, 9.647, 12.752], [0.972, 0.906, 5.445], [4.359, 8.417, 10.404], [0.024, 10.211, 6.023], [1.181, 4.624, 12.032], [4.045, 9.175, 6.492], [4.541, 2.27, 10.883], [6.815, 3.069, 7.501], [0.403, 8.743, 5.502], [2.076, 5.134, 7.862], [9.358, 0.05, 8.713], [3.682, 5.298, 8.084], [0.218, 3.483, 5.308], [10.279, 6.094, 5.619], [7.656, 1.917, 5.382], [5.094, 6.904, 10.487], [0.396, 7.202, 12.328], [9.316, 5.612, 11.076], [3.148, 3.017, 11.084], [0.621, 7.326, 6.242], [4.292, 5.734, 9.582], [4.546, 3.516, 16.463], [5.103, 9.836, 10.174], [6.605, 9.732, 10.764], [2.228, 7.192, 6.031], [10.433, 8.664, 11.618], [4.264, 2.882, 6.193], [7.805, 0.562, 6.247], [8.265, 0.832, 7.792], [8.622, 1.603, 11.016], [5.166, 2.733, 9.487], [7.338, 4.354, 9.807], [6.435, 10.212, 6.243], [4.238, 3.925, 7.45], [0.393, 5.862, 11.37], [4.31, 6.599, 7.33], [1.162, 6.368, 10.023], [3.308, 7.849, 7.04], [1.533, 3.204, 11.277], [1.151, 7.712, 9.098], [9.703, 0.761, 10.116], [7.058, 3.302, 5.93], [7.665, 8.582, 10.295], [8.349, 9.522, 14.306], [5.545, 3.432, 5.313], [0.199, 7.421, 7.827], [5.495, 2.567, 12.119], [9.069, 7.496, 16.542], [3.3, 8.954, 14.258], [5.087, 3.838, 22.484], [1.205, 3.841, 23.958], [6.754, 5.6, 19.858], [6.768, 2.108, 19.91], [6.502, 5.593, 22.001], [3.973, 5.588, 22.196], [3.647, 0.337, 24.006], [7.88, 7.314, 20.122], [7.75, 2.087, 23.584], [4.039, 3.877, 18.685], [9.224, 5.588, 22.196], [7.751, 9.087, 23.584], [5.285, 9.066, 18.452], [2.778, 9.065, 18.132], [7.902, 0.453, 20.176], [8.896, 7.337, 24.008], [6.456, 3.841, 23.956], [6.5, 2.091, 21.998], [1.518, 2.085, 19.89], [2.502, 9.086, 23.585], [8.159, 0.915, 12.388], [10.661, 3.83, 20.27], [2.501, 5.587, 23.586], [5.088, 7.338, 22.485], [5.528, 2.043, 18.246], [7.264, 4.478, 12.476], [2.501, 2.087, 23.584], [1.206, 0.341, 23.957], [7.833, 3.838, 19.801], [10.338, 3.838, 22.484], [10.338, 7.34, 22.484], [1.205, 7.343, 23.96], [1.251, 2.092, 22.0], [5.346, 0.403, 20.289], [3.014, 2.086, 18.457], [9.344, 7.47, 18.686], [1.475, 5.599, 19.854], [3.974, 9.087, 22.196], [2.903, 5.541, 18.31], [6.616, 2.419, 16.548], [8.897, 0.337, 24.006], [10.697, 1.828, 18.365], [4.107, 7.256, 18.619], [2.652, 7.366, 20.046], [3.646, 7.335, 24.008], [3.973, 2.09, 22.195], [5.335, 3.782, 20.31], [9.223, 9.089, 22.196], [6.708, 9.098, 19.873], [3.647, 3.837, 24.009], [8.022, 5.892, 18.045], [10.337, 0.339, 22.483], [2.632, 0.242, 20.087], [9.351, 0.3, 18.766], [5.359, 7.307, 20.315], [5.086, 0.339, 22.483], [6.455, 0.342, 23.957], [1.252, 5.593, 22.001], [9.223, 2.089, 22.194], [6.455, 7.341, 23.959], [1.47, 9.062, 19.886], [1.252, 9.091, 22.0], [5.024, 6.492, 12.008], [10.657, 5.841, 18.338], [7.752, 5.587, 23.585], [6.502, 9.091, 22.001], [10.613, 7.393, 20.363], [5.755, -0.348, 13.37], [8.897, 3.837, 24.008], [4.046, 0.31, 18.651], [7.196, 0.349, 13.98], [3.884, 7.517, 16.413], [3.112, 3.583, 15.28], [6.932, 2.405, 14.2], [10.106, 8.066, 14.585], [9.061, 5.897, 14.638], [6.499, 6.714, 15.498], [10.588, 9.154, 18.415], [4.557, 6.598, 14.17], [2.994, 9.093, 16.081], [5.393, 5.576, 18.388], [9.531, 3.806, 18.224], [10.597, 0.304, 20.392], [1.209, 9.109, 15.854], [2.63, 3.864, 20.144], [6.755, 0.605, 15.771], [2.497, 0.395, 12.869], [7.989, 5.998, 16.07], [2.764, 5.205, 14.581], [3.78, 0.169, 16.437], [5.178, 4.324, 14.143], [8.041, 1.859, 17.883], [1.725, 3.41, 16.271], [8.094, 9.179, 18.407], [7.76, 4.125, 16.298], [3.055, 2.163, 14.153]]}, "notes_on_the_results": {"known_limit": "Where our DFT code holds a lanthanide's 4f shell in the core, it uses pslibrary's PAW files with an added f projector. That projector was set by agreement with VASP, so a repeat in VASP isn't wholly independent. "}, "run_times": ["melt and quench of 2 cells with the learned potential PET-MAD, 64 runs (170 atoms): 2,180 to 5,684 s each on 4 vCPUs (AMD EPYC, Intel Xeon).", "r²SCAN relaxation in our DFT code, 128 runs (170 atoms): 143 to 1,262 s each on 16 vCPUs (AMD EPYC, Intel Xeon).", "HSE06 single point in our DFT code, 4 runs (170 atoms): 430 to 771 s each on 16 vCPUs (AMD EPYC, Intel Xeon)."]}